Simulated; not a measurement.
{"film": "amorphous In–Ga–Zn oxide (In:Ga:Zn = 1:1:4)", "defect": "one added F", "method": "Plane-wave PAW DFT in our DFT code, at the one k-point (¼, ¼, ¼) and at the film's own fixed lattice. r²SCAN found the structures, with the middle of a smooth cutoff at 330 eV in the searches and then at 540 eV. HSE06, DD-PBE0 and HISS are single points at those structures, at 510 eV. DD-PBE0 has 1/ε∞ = 0.272 of exact exchange, by the film's calculated ε∞, and HISS is a double range-separated hybrid. An even number of electrons was relaxed without spin, and then tested for a lower magnetic state in r²SCAN, but not in the hybrids. \"HSE06, relaxed\" is no single point, but has each structure converged again in HSE06. At each charge DFT relaxed starting structures about the site. Where a first round of those gave a form of the wanted sort, with an even number of electrons, a learned potential proposed more. The lowest form of that sort was taken, which needn't be the lowest in the cell. Where hops were searched, it then settled, step by step, into any lower minimum that it reaches with its charge kept, either over less than 0.2 eV or, if that minimum is no hop away, by a way no higher than its lowest hop. The film wasn't annealed about it. Only the ion F⁻ was searched, between the film's atoms or in the place of an O that it pushes out. The first starts lay within about 3.5 Å of the chosen O, and were followed wherever they relaxed to. A formation energy has the Fermi level at the same method's conduction edge, counts F from ½F₂ at rest, and has Kumagai and Oba's correction for a charge's images. A site that has no such form, as one that traps nothing, has no value. Two sites that lead to one form count once. Each quantity is over the sites that have it in all the methods shown, if there are at least four, and a method that lacks over a fifth of its sites isn't shown. Any groups are by the metals about the defect's anion, or for a level or a filling about the O that was taken out.", "film's_making": "The film is modelled by 6 cubic, periodic and stoichiometric cells of 156 atoms, with no surface and no hydrogen of their own. A learned potential cooled each from a melt, at 10 K/ps from 1,900 to 700 K, at no pressure. 2 more of this film's cells were dropped for beginning to crystallise. r²SCAN relaxed the cells to zero pressure, though a cube keeps a shear stress of about 1 GPa, and aged them: it put a vacancy (neutral, and +2) or a proton at each O, or a hydride beside each metal atom, relaxed, undid that and relaxed again, and kept any form that was over 0.04 eV lower with no O–O or metal–metal bond. A wider search can still find lower ones. A sputtered or ALD film isn't made so, and its structure may differ.", "known_errors": {"levels": "At 30 sites of ten such defects in three compositions, r²SCAN's search was repeated with up to twice the starts and other random shakes. Of their 55 forms, 51 kept their energy within 0.05 eV. The other four differed by 0.3 to 0.5 eV (20 to 35% of r²SCAN's mean gap), two each way, so a search can miss a lower form. In cells four times as large, relaxed again in r²SCAN at the lower cutoff and with no new search, 55 formation energies moved by 0.13 eV, and 39 levels by 0.12 (root mean squares; both about 9% of that gap). Those of charged added O, of two holes and of two trapped electrons moved by up to 0.5. At the same structures, 16 r²SCAN levels differed in VASP by 0.04 eV, and 47 formation energies by 0.08 (root mean squares; 3 and 6% of that gap)."}, "lab_check": {"levels": "No energy or level of this defect in an amorphous film was compared with a measurement, so those and their trends with composition are unchecked. In crystals, the enthalpies of making ZnF₂ and GaF₃ from their metals' oxides and F₂, with O₂ given off, were compared with measured ones, at 298 K and with r²SCAN's harmonic modes. HSE06's were 2.5% off (0.05 eV for each F; a root mean square), within our bar of 0.2 eV, r²SCAN's and DD-PBE0's 3%, and HISS's 6%. HSE06's gap of amorphous InGaZnO₄ is 21% under measured ones, and DD-PBE0's and HISS's are 8 to 9% over."}, "density_g/cm³": 5.7, "sites": "12 in 6 cells, each an O that was chosen at random, apart from its cell's others", "of_which_are_in_a_lower_form_of_their_cell,_to_which_the_defect_led,_and_needn't_be_typical": 2, "of_which_had_their_hops_searched,_and_so_could_settle_lower": 11, "mean_gap_eV": {"r²SCAN": 1.2, "HSE06": 2.36, "DD-PBE0": 3.27, "HISS": 3.26, "HSE06, relaxed": 2.41}, "the formation energy at charge −1, in eV": {"sites": 11, "mean": {"r²SCAN": -3.2, "HSE06": -3.2, "DD-PBE0": -3.63, "HISS": -3.83, "HSE06, relaxed": -3.22}, "standard_deviation": {"r²SCAN": 0.22, "HSE06": 0.23, "DD-PBE0": 0.23, "HISS": 0.28, "HSE06, relaxed": 0.23}, "least": {"r²SCAN": -3.5, "HSE06": -3.53, "DD-PBE0": -4.0, "HISS": -4.43, "HSE06, relaxed": -3.55}, "most": {"r²SCAN": -2.74, "HSE06": -2.7, "DD-PBE0": -3.13, "HISS": -3.36, "HSE06, relaxed": -2.73}}}